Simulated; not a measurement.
{"formula": "CdZnGe2As4", "space_group": "I-4", "property": "Seebeck coefficient against doping and temperature", "of": {"carriers": "holes"}, "method": {"name": "Boltzmann equation at a constant relaxation time, on HSE06's bands with spin–orbit coupling, as our own script fitted them to its levels and r²SCAN's", "program": "The DFT code and BoltzTraP2 26.3.1", "known_error": "In our tests on 16 doped crystals with gaps under 1 eV in r²SCAN, it missed 66 measured coefficients by 20 μV/K in the median, and nine in ten by under 70."}, "notes": ["BoltzTraP2 interpolated the bands from 194 k-points that symmetry leaves distinct, and misses further points near the edges by about 2 meV.", "Each mass is that of one parabolic band with as many holes and the same conductivity or Seebeck coefficient. Those are of the holes alone, and count the undoped crystal's own among them.", "The values without an axis are for grains of all orientations side by side.", "While one sign of carrier conducts, the coefficient depends on how the relaxation time changes with energy, and not on its length. The second set of values has scattering in proportion to the density of states, which in doped crystals missed measurements by more, nearly always falling short, and sometimes had the wrong sign.", "Doping only moves the Fermi level in the static crystal's bands, which is crude at 10²¹ per cm³. Phonon drag and polarons are left out, and whether the crystal can be so doped or so heated isn't calculated."], "caution": "Some of these results are doubtful; see the notes after them.", "values": {"net_doping_per_cm3": [1e+18, 1e+19, 1e+20, 1e+21], "seebeck_coefficient_microvolt_per_K": {"300 K": [413, 233, 99, 41], "600 K": [544, 351, 181, 77], "900 K": [483, 426, 244, 108]}, "seebeck_coefficient_with_scattering_by_density_of_states_microvolt_per_K": {"300 K": [296, 134, 46, 15], "600 K": [418, 245, 97, 29], "900 K": [-369, 261, 146, 43]}, "seebeck_coefficient_by_axis_microvolt_per_K": {"a": {"300 K": [426, 240, 97, 41], "600 K": [546, 352, 180, 79], "900 K": [481, 427, 244, 109]}, "c": {"300 K": [392, 221, 101, 39], "600 K": [541, 348, 182, 75], "900 K": [486, 425, 244, 107]}}, "conductivity_over_relaxation_time_1e18_per_ohm_m_s": {"300 K": [0.075, 0.7, 6.2, 50], "600 K": [0.063, 0.62, 5.8, 49], "900 K": [0.066, 0.57, 5.5, 47]}, "conductivity_over_relaxation_time_by_axis_1e18_per_ohm_m_s": {"a": {"300 K": [0.068, 0.67, 6.1, 49], "600 K": [0.061, 0.6, 5.7, 48], "900 K": [0.064, 0.55, 5.3, 46]}, "c": {"300 K": [0.087, 0.77, 6.5, 53], "600 K": [0.068, 0.67, 6.2, 52], "900 K": [0.07, 0.61, 5.8, 50]}}, "undoped_seebeck_coefficient_microvolt_per_K": {"600 K": -429, "900 K": -278}, "undoped_seebeck_coefficient_with_scattering_by_density_of_states_microvolt_per_K": {"600 K": -563, "900 K": -363}, "undoped_seebeck_coefficient_by_axis_microvolt_per_K": {"a": {"600 K": -433, "900 K": -282}, "c": {"600 K": -423, "900 K": -270}}, "undoped_conductivity_over_relaxation_time_1e18_per_ohm_m_s": {"600 K": 0.0034, "900 K": 0.059}, "undoped_conductivity_over_relaxation_time_by_axis_1e18_per_ohm_m_s": {"a": {"600 K": 0.0033, "900 K": 0.058}, "c": {"600 K": 0.0035, "900 K": 0.061}}, "undoped_carriers_of_each_sign_per_cm3": {"600 K": 6800000000000000.0, "900 K": 1.5e+17}, "fermi_level_below_the_valence_band_top_eV": {"300 K": [-0.05, 0.02, 0.13, 0.38], "600 K": [-0.17, -0.05, 0.1, 0.37], "900 K": [-0.33, -0.15, 0.05, 0.35]}, "conductivity_mass_in_electron_masses": {"300 K": [0.38, 0.4, 0.45, 0.56], "600 K": [0.45, 0.45, 0.48, 0.57], "900 K": [0.49, 0.49, 0.51, 0.59]}, "seebeck_mass_in_electron_masses": {"300 K": [0.53, 0.59, 0.76, 1.4], "600 K": [0.75, 0.76, 0.87, 1.3], "900 K": [0.92, 0.93, 1.0, 1.3]}, "highest_power_factor_over_relaxation_time_1e10_W_per_m_K2_s": {"300 K": 8.2, "600 K": 29, "900 K": 56}, "doping_at_that_power_factor_per_cm3": {"300 K": 1e+21, "600 K": 1e+21, "900 K": 1e+21}, "seebeck_coefficient_at_that_power_factor_microvolt_per_K": {"300 K": 41, "600 K": 77, "900 K": 108}, "with_a_coefficient_of_at_least_100_microvolt_per_K": {"highest_power_factor_over_relaxation_time_1e10_W_per_m_K2_s": {"300 K": 6.0, "600 K": 27}, "doping_at_that_power_factor_per_cm3": {"300 K": 1e+20, "600 K": 5e+20}, "seebeck_coefficient_at_that_power_factor_microvolt_per_K": {"300 K": 100, "600 K": 101}}, "gap_of_these_bands_eV": 0.69}, "structure": {"cell": {"a": 5.818, "c": 11.29}, "sites": [["Cd", "2a", 0, 0, 0], ["Zn", "2c", 0, 0.5, 0.25], ["Ge", "2b", 0, 0, 0.5], ["Ge", "2d", 0, 0.5, 0.75], ["As", "8g", 0.2352, 0.2386, 0.6298]], "relaxed_in": "r²SCAN", "starting_structure": "a calculated one from the Open Quantum Materials Database"}, "ground_state": {"method": "r²SCAN", "program": "dft", "energy_above_hull_meV_per_atom": 10, "magnetic_order": "none"}, "notes_on_the_results": {"notes": ["The bands are r²SCAN's, corrected by a fit to HSE06's own levels at 54 k-points. Near the edges the fit misses a point that is left out of it by about 6 meV, on average.", "The bands have a gap of 0.69 eV, against a gap of 0.25 eV in r²SCAN with spin–orbit coupling. HSE06 was made self-consistent on a thin k-mesh, which can widen a narrow gap by about 0.05 eV.", "Within 0.3 eV of their top, the valence bands have maxima at Γ (one valley) and at Γ (one valley, 0.05 eV lower).", "The undoped crystal's own electrons and holes change the coefficient by 10 μV/K or more up to 10¹⁸ per cm³ at 900 K, and the second set's often at heavier doping and lower temperature too. Those values hang on the gap, and on giving electrons and holes the same relaxation time.", "The undoped values hang on the gap, and the coefficient above all on the assumption that electrons and holes have the same relaxation time. At 600 K they hold only for a perfect crystal, since a real one's defects can outnumber so few carriers. At 300 K the gap is too wide for the sums to give them.", "The highest power factor is sought among the dopings of 10¹⁷ to 10²¹ per cm³ that give the coefficient the carriers' own sign, and leave the Fermi level within 0.5 eV of the gap. At 300, 600 and 900 K it is still rising at one of those limits. At 300 and 600 K its coefficient is under 100 μV/K in size, so the carriers' own conduction of heat would leave a poor thermoelectric.", "The remaining notes are on the crystal's structure and ground state.", "In r²SCAN, a gap as narrow as this crystal's is often half the real one, or less."]}, "run_times": {"this_property": ["r²SCAN+SOC single point with band energies, 7 runs (8 atoms, 5×5×5 k-mesh): from 12 s (bands at 5 k-points) to 41 s (bands at 94 k-points) on 16 vCPUs (AMD EPYC), summing to 2.7 min.", "Gaussian-process model of a hybrid's correction to the bands, 4 runs: 2 s each on 4 vCPUs (AMD EPYC), summing to 8 s.", "HSE06+SOC single point with band energies, 3 runs (8 atoms, 16 k-points, light settings): from 2.9 min to 6.7 min (both of those: bands at 15 k-points) on 16 vCPUs (AMD EPYC), summing to 13 min.", "BoltzTraP2, band interpolation and Boltzmann transport (8 atoms, 10 bands, 194 irreducible k-points): 12 s on 4 vCPUs (AMD EPYC).", "BoltzTraP2, band interpolation and search for valleys (8 atoms, 10 bands, 194 irreducible k-points): 12 s on 4 vCPUs (AMD EPYC).", "Together these used 4.3 vCPU-hours."]}}